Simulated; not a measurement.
{"material": "amorphous Al₃₅La₃₅Zr₃₀ oxide", "family": "optical oxide films and glasses", "design": {"base": "Zr", "second": "La", "second_percent": 35, "third": "Al", "third_percent": 35, "fourth": null, "fourth_percent": 0}, "nominal_atomic_percent": {"Al": 13.21, "La": 13.21, "O": 62.26, "Zr": 11.32}, "method": "One cell of this glass, which learned potentials quenched from the melt and DFT then relaxed. One cell's values scatter about the glass's. Springs kept the hot anions from pairing. So fast a quench leaves more disorder than a real glass has, and the composition may really crystallise or unmix. VASP then calculated the cells in r²SCAN+rVV10 at one k-point, without spin. A cell counts as relaxed if no force is over 0.15 eV/Å. A learned potential proposes how the ions follow a strain or a field, and directions in which it slides are pinned. That can leave one cell's modulus a fifth too high. The moduli are Voigt's averages, an upper bound. Neighbours are counted within 1.32 times the cation's usual distance to its three nearest anions, and their means are over the cations. The mean bond length averages each kind of bond's median. The formation energy is from the elements' crystals and molecules, whose runs had their own cutoff and k-meshes, with no correction. The electrons' responses are plain r²SCAN's. The spectrum is of independent electrons on a finer mesh, with the empty bands raised by HSE06's shift. Tauc's line is fitted where α is 30,000 to 200,000 per cm, and no gap is given where it ends well below the cells' lowest transitions. The index is at 633 nm, from ε∞ in a finite field, with that spectrum's dispersion.", "check_against_measurements": {"summary": "Against measurements on dense films and bulk glasses of oxides and oxynitrides, this method's mean error, and its root-mean-square error in a change, were: density 1% low and 5% (45 cases); Young's modulus 18% low and 21% (29 cases); index 1% high and 3% (34 cases); dielectric constant κ 3% low and 37% (76 cases); Tauc gap 13% low and 23% (31 cases, and 1 with no value). Over amorphous materials of all sorts, they were 1% high and 2% for 50 bond lengths, and 1% high and 13% for 53 coordination numbers. No formation energy or thermal conductivity was compared.", "properties": {"density": {"bar": "met", "least_change_taken_as_resolved": "12%"}, "Young's modulus": {"bar": "missed, with an error in a change of 21% (23% among films), against a bar of 11% and 64% for predicting no change", "least_change_taken_as_resolved": "26%"}, "refractive index": {"bar": "missed, with an error in a change of 4.1% among films, against a bar of 3.5% and 19% for predicting no change", "least_change_taken_as_resolved": "7%"}, "dielectric constant κ": {"bar": "missed, with an error in a change of 37% (45% among films), against a bar of 15% and 90% for predicting no change", "least_change_taken_as_resolved": "57%"}, "Tauc gap": {"bar": "missed, with an error in a change of 23%, against a bar of 9% and 39% for predicting no change", "least_change_taken_as_resolved": "26%"}, "mean bond length": {"bar": "missed, with an error in a change of 2.7% among films, against a bar of 2% and 22% for predicting no change", "least_change_taken_as_resolved": "4%"}, "mean coordination number": {"bar": "missed, with an error in a change of 13% (15% among films), against a bar of 10% and 69% for predicting no change", "least_change_taken_as_resolved": "17%"}}}, "known_limit": "In the comparison with measurements, five of nine films with much La or Zr had a calculated κ of 1.6 to 1.8 times the measured one, though two of LaLuO₃ had a third too little. So a rise in κ that comes from adding either may not be real.", "atoms_in_the_cell": {"Al": 13, "La": 13, "O": 61, "Zr": 11}, "density_g_per_cm3": 4.972, "youngs_modulus_gpa": 86.842, "mean_coordination": 5.811, "mean_bond_length_angstrom": 2.195, "formation_energy_ev_per_atom": -3.537, "static_dielectric_constant": 18.134, "refractive_index": 1.951, "tauc_gap_ev": 5.579, "bulk_modulus_gpa": 65.574, "shear_modulus_gpa": 33.942, "electronic_dielectric_constant": 3.706, "hse06_gap_between_levels_at_gamma_ev": 5.267, "failures": [], "structure_from_the_learned_potential": {"cubic_cell_side_angstrom": 11.151, "positions_angstrom": {"Al": [[4.939, 4.447, 10.464], [2.377, 10.129, 3.214], [8.125, 5.261, 2.073], [10.043, 6.997, 0.327], [8.384, 9.991, 7.671], [8.72, 5.48, 5.071], [4.087, 4.072, 7.514], [8.393, 2.169, 5.265], [0.796, 1.982, 0.087], [0.271, 10.475, 7.91], [5.385, 11.122, 2.833], [0.144, 9.605, 5.223], [3.018, 5.36, 4.41]], "La": [[3.047, 0.933, 8.534], [11.067, 4.114, 2.435], [2.78, 8.521, 6.899], [3.275, 2.247, 2.085], [1.549, 5.466, 10.112], [1.845, 9.731, 0.164], [7.656, 1.881, 1.642], [7.349, 8.613, 1.137], [5.681, 3.63, 4.853], [9.738, 10.966, 10.8], [6.782, 2.329, 8.161], [6.473, 6.823, 7.576], [1.082, 7.377, 3.146]], "O": [[8.015, 3.889, 5.332], [5.732, 4.621, 7.187], [5.887, 10.674, 1.2], [1.065, 2.175, 3.174], [6.598, 4.033, 10.015], [4.403, 2.373, 7.238], [10.482, 1.583, 1.089], [7.855, 8.065, 3.305], [1.832, 9.601, 4.787], [4.428, 3.855, 0.859], [0.937, 6.622, 7.921], [1.054, 4.903, 4.334], [5.142, 1.351, 9.632], [2.195, 6.866, 5.32], [8.779, 3.941, 1.043], [10.346, 8.498, 4.247], [0.849, 10.557, 2.372], [2.806, 5.935, 2.619], [2.677, 8.777, 2.167], [8.804, 10.734, 2.31], [5.533, 7.518, 2.211], [9.099, 1.904, 6.818], [9.079, 2.046, 3.636], [2.239, 0.998, 0.24], [5.401, 8.515, 6.016], [0.2, 1.396, 9.725], [0.608, 3.853, 7.76], [3.678, 0.094, 3.161], [9.75, 10.787, 8.432], [0.1, 9.072, 6.87], [10.281, 6.101, 9.945], [10.1, 5.888, 6.173], [9.259, 5.452, 3.392], [6.751, 1.417, 5.662], [3.672, 4.358, 9.219], [9.129, 3.008, 9.314], [7.356, 6.564, 5.41], [3.036, 4.634, 6.217], [3.98, 9.916, 10.255], [7.689, 0.592, 10.695], [4.257, 7.335, 8.359], [7.981, 9.935, 5.962], [1.171, 3.64, 0.41], [6.174, 10.062, 4.016], [8.589, 8.296, 8.067], [0.817, 0.839, 7.197], [4.77, 6.081, 4.359], [8.37, 5.646, 8.358], [6.56, 4.762, 2.644], [6.807, 10.765, 8.099], [9.931, 8.713, 0.205], [10.327, 10.998, 4.778], [6.324, 8.696, 10.165], [2.452, 7.5, 10.671], [0.146, 6.268, 1.262], [5.778, 1.704, 2.908], [1.591, 9.999, 8.921], [5.046, 6.123, 11.095], [8.374, 6.427, 0.718], [3.806, 3.886, 3.61], [4.085, 10.647, 6.957]], "Zr": [[6.033, 7.669, 4.246], [5.871, 10.793, 10.253], [5.885, 10.606, 6.122], [1.037, 5.284, 6.332], [4.38, 7.854, 10.214], [10.663, 2.212, 7.985], [9.978, 6.882, 7.98], [8.527, 4.627, 10.142], [10.781, 0.855, 3.044], [8.703, 9.702, 4.069], [4.7, 5.6, 2.081]]}}, "structure_relaxed_by_dft": {"cubic_cell_side_angstrom": 11.137, "positions_angstrom": {"Al": [[4.941, 4.401, 10.456], [2.374, 10.123, 3.21], [8.145, 5.323, 2.074], [10.085, 7.024, 0.311], [8.353, 9.994, 7.665], [8.708, 5.469, 5.087], [4.091, 4.072, 7.516], [8.368, 2.16, 5.243], [0.79, 1.974, 0.083], [0.249, 10.46, 7.895], [5.383, 11.107, 2.831], [0.136, 9.585, 5.215], [3.012, 5.338, 4.401]], "La": [[3.024, 0.942, 8.501], [11.053, 4.109, 2.427], [2.771, 8.491, 6.916], [3.259, 2.22, 2.089], [1.568, 5.451, 10.098], [1.782, 9.699, 0.145], [7.597, 1.979, 1.602], [7.316, 8.652, 1.161], [5.648, 3.615, 4.878], [9.702, 10.972, 10.799], [6.774, 2.342, 8.148], [6.471, 6.846, 7.594], [1.099, 7.385, 3.136]], "O": [[7.992, 3.879, 5.342], [5.738, 4.629, 7.226], [5.829, 10.656, 1.187], [1.042, 2.153, 3.161], [6.616, 4.031, 10.023], [4.427, 2.379, 7.185], [10.458, 1.596, 1.08], [7.848, 8.035, 3.301], [1.827, 9.575, 4.784], [4.471, 3.791, 0.872], [0.961, 6.618, 7.904], [1.063, 4.86, 4.337], [5.12, 1.378, 9.614], [2.193, 6.846, 5.297], [8.803, 4.002, 1.036], [10.331, 8.476, 4.237], [0.831, 10.519, 2.383], [2.81, 5.911, 2.604], [2.697, 8.783, 2.147], [8.79, 10.685, 2.285], [5.535, 7.5, 2.196], [9.098, 1.882, 6.782], [9.045, 2.044, 3.605], [2.216, 0.974, 0.262], [5.355, 8.504, 5.995], [0.216, 1.374, 9.702], [0.649, 3.829, 7.759], [3.681, 0.1, 3.196], [9.722, 10.799, 8.418], [0.052, 9.046, 6.866], [10.297, 6.109, 9.926], [10.088, 5.877, 6.186], [9.265, 5.455, 3.412], [6.732, 1.411, 5.656], [3.66, 4.296, 9.224], [9.128, 3.002, 9.291], [7.345, 6.556, 5.421], [3.051, 4.633, 6.217], [3.949, 9.907, 10.234], [7.643, 0.591, 10.701], [4.249, 7.308, 8.387], [7.942, 9.916, 5.964], [1.195, 3.625, 0.406], [6.183, 10.048, 4.001], [8.568, 8.308, 8.081], [0.805, 0.826, 7.165], [4.768, 6.046, 4.342], [8.381, 5.672, 8.353], [6.588, 4.758, 2.618], [6.773, 10.757, 8.092], [10.153, 8.743, 0.144], [10.291, 10.973, 4.775], [6.31, 8.678, 10.159], [2.419, 7.497, 10.646], [0.162, 6.252, 1.267], [5.777, 1.704, 2.903], [1.588, 9.978, 8.877], [4.977, 6.078, 11.087], [8.409, 6.505, 0.727], [3.789, 3.857, 3.614], [4.062, 10.628, 6.977]], "Zr": [[6.023, 7.641, 4.245], [5.827, 10.784, 10.222], [5.854, 10.599, 6.108], [1.042, 5.267, 6.324], [4.36, 7.848, 10.242], [10.648, 2.207, 7.964], [9.995, 6.922, 7.965], [8.553, 4.643, 10.116], [10.742, 0.837, 3.033], [8.68, 9.68, 4.069], [4.707, 5.562, 2.074]]}}, "run_times": ["melt and quench on the learned potential PET-MAD-S 1.6 (with VASP's single points, to correct its pressure), 6 runs (98 to 101 atoms): 4,316 to 8,583 s each on 4 vCPUs (AMD EPYC, Intel Xeon).", "r²SCAN+rVV10 relaxation in VASP, 6 runs (98 to 101 atoms): 585 to 1,333 s each on 16 vCPUs (AMD EPYC).", "r²SCAN response to a field in VASP, 4 runs (98 to 101 atoms): 1,502 to 2,922 s each on 16 vCPUs (AMD EPYC, Intel Xeon).", "r²SCAN+rVV10 force constants in VASP, 4 runs (98 to 101 atoms): 592 to 876 s each on 16 vCPUs (AMD EPYC, Intel Xeon).", "r²SCAN+rVV10 elastic constants in VASP, 6 runs (98 to 101 atoms): 1,329 to 1,746 s each on 16 vCPUs (AMD EPYC, Intel Xeon).", "HSE06 levels in VASP, 4 runs (98 to 101 atoms): 287 to 410 s each on 16 vCPUs (AMD EPYC, Intel Xeon).", "r²SCAN optical spectrum in VASP, 4 runs (98 to 101 atoms): 823 to 1,177 s each on 16 vCPUs (AMD EPYC, Intel Xeon)."]}